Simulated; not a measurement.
{"formula": "NiCO3", "space_group": "R-3c", "property": "relaxed structure and ground state", "method": {"name": "RPBE", "program": "dft", "in_general": "The crystal is relaxed with density functional theory in a plane-wave PAW code, using RPBE, a GGA functional, with spin. DFT starts from a learned potential's guess (PET-MAD or PET-OMat) where that lies near the starting structure, and from the starting structure too where the guess goes far. A few collinear magnetic orders are tried wherever a moment survives, and the relaxation keeps the starting symmetry unless such an order lowers it. All this is at 0 K, for perfectly ordered crystals, without zero-point energy, spin–orbit coupling, a Hubbard U or long-range dispersion forces."}, "structure": {"cell": {"a": 4.688, "c": 15.249}, "sites": [["Ni", "6b", 0, 0, 0], ["C", "6a", 0, 0, 0.25], ["O", "18e", 0.2771, 0, 0.25]], "relaxed_in": "RPBE", "starting_structure": "a measured one from the Crystallography Open Database", "before_relaxation": {"space_group": "R-3c", "cell": {"a": 4.612, "c": 14.735}, "sites": [["Ni", "6b", 0, 0, 0], ["C", "6a", 0, 0, 0.25], ["O", "18e", 0.2799, 0, 0.25]]}}, "values": {"volume_Å3_per_atom": 9.68, "density_g_per_cm3": 4.07, "formation_energy_eV_per_atom": -0.98, "band_gap_eV": 1.71, "least_direct_gap_eV": 1.73, "magnetic_order": "antiferromagnetic", "net_spin_moment_μB_per_formula_unit": 0.0, "largest_atomic_spin_moment_μB": 1.58}, "measured": ["Measured at an unlisted temperature: a = 4.612 Å and c = 14.735 Å (Pertlik, Acta Crystallographica C, 1986; COD 9007712). The relaxed volume is 6.9% larger. In the measured cell, the relaxed fractional coordinates put every atom within 0.02 Å of its measured place."], "notes_on_the_results": {"notes": ["Relaxed NiCO₃: space group R-3c, 10 atoms in the primitive cell, 9.68 Å³ per atom, 4.07 g/cm³", "Neighbours: Ni has 6 O at 2.13 Å [NiO₆ octahedron]. C has 3 O at 1.30 Å. O has 1 C at 1.30 Å and 2 Ni at 2.13 Å. The shortest Ni–Ni distance is 3.71 Å.", "Formation energy: −0.980 eV per atom, from ferromagnetic fcc Ni (space group Fm-3m), graphite (space group P6_3/mmc) and O₂ molecules.", "Magnetism: antiferromagnetic, with no net moment. Spins are opposed in all of the Ni–Ni pairs at 3.71 Å and in none at 4.69 Å. The spins form alternating (001) layers, 2.5 Å apart. The moments within atomic spheres, whose radii are about 0.4 of each atom's shortest bond and so grow with it, are Ni ±1.58 μB.", "This is the lowest state found from seven collinear starts. On the structure relaxed from parallel spins, rougher runs with fewer k-points give the states these energies in meV per Ni, by the share of Ni–Ni pairs that are opposed: this order (all at 3.71 Å and none at 4.69 Å), −30; 2/3 at 3.71 Å and 2/3 at 4.69 Å, −17.0; half at 3.71 Å and none at 4.69 Å, −15.0; half at 3.71 Å and 2/3 at 4.69 Å, −11.6; parallel, 0. With the full k-points, and relaxed only where that promised a gain, this state lies 29 meV per Ni below parallel spins. This order promised next to none, so its structure is the one to which the parallel start relaxed. The list leaves out further states, from −5.6 up.", "Band gap (RPBE): 1.71 eV, indirect, from a point near k = (0.24, 0.14, 0.96) to a point near k = (0.07, 0.33, 0.33). The least direct gap is 1.73 eV, at a point near k = (0.26, 0.14, 0.88). Here k is in the reciprocal axes of the conventional cell."]}, "run_times": {"this_calculation": ["RPBE single point, 12 runs: from 2 s (10 atoms, 108 k-points, light settings) to 14 s (10 atoms, 448 k-points, spin-polarised) on 4 vCPUs (AMD EPYC), summing to 59 s.", "RPBE relaxation (10 atoms, 100 k-points, spin-polarised, 7 steps): 54 s on 4 vCPUs (Intel Xeon).", "RPBE single point with band energies (10 atoms, 448 k-points, bands at 141 k-points, spin-polarised): 7 s on 16 vCPUs (AMD EPYC).", "RPBE single point with band energies, 2 runs (10 atoms, 448 k-points, spin-polarised): 16 s (bands at 59 k-points) and 19 s (bands at 76 k-points) on 4 vCPUs (AMD EPYC).", "Together these used 12 vCPU-minutes."]}}